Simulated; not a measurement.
{"formula": "Ba2Mg3F10", "space_group": "C2/m", "property": "band gap", "method": {"name": "HSE06, without phonons or spin–orbit coupling, but for the values that name the coupling", "program": "dft"}, "notes": ["Coordinates of k are in the reciprocal axes of the conventional cell."], "structure": {"cell": {"a": 18.487, "b": 5.931, "c": 7.783, "beta": 112}, "sites": [["Ba", "4i", 0.1143, 0, 0.7203], ["Ba", "4i", 0.2172, 0, 0.3154], ["Mg", "4g", 0, 0.2465, 0], ["Mg", "4i", 0.3227, 0, 0.984], ["Mg", "4i", 0.4262, 0, 0.5456], ["F", "4e", 0.25, 0.25, 0], ["F", "4h", 0, 0.2805, 0.5], ["F", "4i", 0.0168, 0, 0.1801], ["F", "4i", 0.2634, 0, 0.7195], ["F", "4i", 0.3664, 0, 0.2566], ["F", "4i", 0.4781, 0, 0.8179], ["F", "8j", 0.1107, 0.2473, 0.0263], ["F", "8j", 0.148, 0.262, 0.4736]], "relaxed_in": "r²SCAN", "starting_structure": "a calculated one from the Materials Project"}, "values": {"band_gap_eV": 9.48, "gap_type": "indirect, but nearly direct", "valence_top_at": "zone-boundary point k = (1, 0, −0.5)", "conduction_bottom_at": "Γ", "least_direct_gap_eV": 9.5, "least_direct_gap_at": "Γ", "band_gap_with_spin_orbit_eV": 9.48}, "ground_state": {"method": "r²SCAN", "program": "dft", "energy_above_hull_meV_per_atom": 0, "band_gap_eV": 8.2, "magnetic_order": "none"}, "notes_on_the_results": {"notes": ["Spin–orbit coupling doesn't change the gap in r²SCAN on this structure, and so is taken not to change HSE06's."], "on_the_method": {"known_error": "In our tests on 19 halides to which it gave over 6 eV, HSE06 was 2 eV narrower than the measured gap on average."}}, "run_times": {"this_property": ["HSE06 single point with band energies (30 atoms, 16 k-points, bands at 1 k-point): 27 s on 16 vCPUs (AMD EPYC).", "r²SCAN+SOC single point with band energies (30 atoms, 24 k-points, with a search for the band edges over many further k-points): 31 s on 16 vCPUs (AMD EPYC).", "Together these used 15 vCPU-minutes.", "Of these, the runs added for a study of the band edges with spin–orbit coupling (methods run: r²SCAN+SOC) used 8.3 vCPU-minutes.", "A calculation may also rest on runs that weren't added for it."]}}